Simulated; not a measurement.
{"formula": "Ti4IrC2", "space_group": "Cmcm", "property": "Mössbauer parameters", "of": {"nucleus": "193Ir"}, "method": {"name": "r²SCAN", "program": "dft", "known_error": "These runs use's own PAW data, which differ from the ground state's."}, "notes": ["Spin–orbit coupling is left out, which can move the gradients at and beside Ir. In our tests it moved some heavy elements' by next to nothing, and Bi's in Bi₂Se₃ by over half."], "structure": {"cell": {"a": 3.072, "b": 10.494, "c": 11.222}, "sites": [["Ti", "4a", 0, 0, 0], ["Ti", "4c", 0, 0.4233, 0.25], ["Ti", "8f", 0, 0.2665, 0.6048], ["Ir", "4c", 0, 0.1096, 0.25], ["C", "8f", 0, 0.3658, 0.0594]], "relaxed_in": "r²SCAN", "starting_structure": "a calculated one from the Alexandria database"}, "values": {"sites": {"Ir": {"isomer_shift_mm_per_s": 2.54, "quadrupole_splitting_mm_per_s": -4.23, "Vzz_1e21_V_per_m2": -27.3, "asymmetry": 0.17, "Vzz_axis": "along c"}}}, "ground_state": {"method": "r²SCAN", "program": "dft", "energy_above_hull_meV_per_atom": 68, "magnetic_order": "none"}, "notes_on_the_results": {"notes": ["The parameters are for atoms at rest. Velocities are for the γ ray of 73 keV. The splitting has the sign of eQVzz, for the ground level's tabulated quadrupole moment Q of +751 mb (Stone, IAEA, INDC(NDS)-0833, 2021).", "By Löwdin's projections in the DFT code, Ir's d orbitals hold 7.98 electrons, and dxy + dx²−y² − (dxz + dyz)/2 − dz² is −0.10, with z along the axis of Vzz. These counts move charge from anions to cations, so they compare only between sites with like neighbours, and to about 0.03 electron. A positive imbalance makes Vzz more positive, but uneven p orbitals, which aren't counted, often outweigh it.", "The isomer shift is against Ir metal, from the density at the nucleus by a straight line that is fitted to the measured shifts of 7 sites. So few sites make the known error itself unsure, and five of them are complex ions, which we calculated in salts of our own choice."]}, "run_times": {"this_property": ["r²SCAN single point with electric field gradients (14 atoms, 1,176 k-points): 2.5 min on 4 vCPUs (Intel Xeon).", "r²SCAN single point with electric field gradients on a coarser k-mesh as a check (14 atoms, 576 k-points): 1.7 min on 4 vCPUs (Intel Xeon).", "r²SCAN single point (14 atoms, 576 k-points): 12 s on 16 vCPUs (AMD EPYC).", "Together these used 20 vCPU-minutes."]}}